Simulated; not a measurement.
{"formula": "ZnMoO4", "space_group": "C2/c", "property": "Seebeck coefficient against doping and temperature", "of": {"carriers": "holes"}, "method": {"name": "Boltzmann equation at a constant relaxation time, on r²SCAN's bands with spin–orbit coupling and without rVV10", "program": "The DFT code and BoltzTraP2 26.3.1", "known_error": "In our only tests with gaps over 1 eV in r²SCAN, on three oxides and TiCoSb, whose gaps reach 2.2 eV, it fell short of all 14 measured coefficients, typically by a third."}, "notes": ["BoltzTraP2 interpolated the bands from 279 k-points that symmetry leaves distinct, and misses further points near the edges by about 2 meV.", "Each mass is that of one parabolic band with as many holes and the same conductivity or Seebeck coefficient.", "The values without an axis are for grains of all orientations side by side. In so low a symmetry the axes are the conductivity's principal ones, which are found anew at each doping and temperature.", "While one sign of carrier conducts, the coefficient depends on how the relaxation time changes with energy, and not on its length. The second set of values has scattering in proportion to the density of states, which in doped crystals missed measurements by more, nearly always falling short, and sometimes had the wrong sign.", "Doping only moves the Fermi level in the static crystal's bands, which is crude at 10²¹ per cm³. Phonon drag and polarons are left out, and whether the crystal can be so doped or so heated isn't calculated.", "The remaining notes are on the crystal's structure and ground state.", "The gap in r²SCAN+rVV10 is typically 20 to 30% too narrow, by our tests."], "caution": "Some of these results are doubtful; see the notes after them.", "values": {"net_doping_per_cm3": [1e+18, 1e+19, 1e+20, 1e+21], "seebeck_coefficient_microvolt_per_K": {"300 K": [649, 451, 259, 111], "600 K": [772, 574, 377, 197], "900 K": [833, 634, 437, 245]}, "seebeck_coefficient_with_scattering_by_density_of_states_microvolt_per_K": {"300 K": [580, 383, 190, 20], "600 K": [682, 484, 287, 102], "900 K": [748, 550, 352, 162]}, "seebeck_coefficient_by_axis_microvolt_per_K": {"best conducting": {"300 K": [650, 452, 260, 111], "600 K": [770, 572, 376, 194], "900 K": [829, 630, 433, 240]}, "second": {"300 K": [650, 452, 260, 110], "600 K": [774, 576, 380, 200], "900 K": [835, 637, 439, 248]}, "third": {"300 K": [639, 441, 249, 115], "600 K": [773, 575, 380, 203], "900 K": [845, 647, 450, 260]}}, "conductivity_over_relaxation_time_1e18_per_ohm_m_s": {"300 K": [0.016, 0.16, 1.6, 12], "600 K": [0.01, 0.1, 0.98, 8.5], "900 K": [0.007, 0.07, 0.69, 6.4]}, "conductivity_over_relaxation_time_by_axis_1e18_per_ohm_m_s": {"best conducting": {"300 K": [0.026, 0.26, 2.6, 20], "600 K": [0.016, 0.16, 1.6, 14], "900 K": [0.011, 0.11, 1.1, 10]}, "second": {"300 K": [0.018, 0.18, 1.7, 13], "600 K": [0.011, 0.11, 1.1, 9.5], "900 K": [0.0079, 0.079, 0.79, 7.3]}, "third": {"300 K": [0.0041, 0.041, 0.39, 2.7], "600 K": [0.0025, 0.025, 0.24, 2.1], "900 K": [0.0018, 0.018, 0.18, 1.6]}}, "fermi_level_below_the_valence_band_top_eV": {"300 K": [-0.13, -0.07, -0.01, 0.08], "600 K": [-0.34, -0.22, -0.1, 0.03], "900 K": [-0.58, -0.4, -0.22, -0.03]}, "conductivity_mass_in_electron_masses": {"300 K": [1.8, 1.8, 1.8, 2.4], "600 K": [2.8, 2.8, 2.9, 3.3], "900 K": [4.0, 4.0, 4.1, 4.4]}, "seebeck_mass_in_electron_masses": {"300 K": [3.3, 3.3, 3.4, 4.1], "600 K": [4.3, 4.3, 4.4, 4.7], "900 K": [4.6, 4.6, 4.6, 4.7]}, "highest_power_factor_over_relaxation_time_1e10_W_per_m_K2_s": {"300 K": 15, "600 K": 33, "900 K": 38}, "doping_at_that_power_factor_per_cm3": {"300 K": 8e+20, "600 K": 1e+21, "900 K": 1e+21}, "seebeck_coefficient_at_that_power_factor_microvolt_per_K": {"300 K": 119, "600 K": 197, "900 K": 245}, "gap_of_these_bands_eV": 2.97}, "structure": {"cell": {"a": 6.372, "b": 12.316, "c": 4.742, "beta": 131.13}, "sites": [["Zn", "4e", 0, 0.1084, 0.25], ["Mo", "4e", 0, 0.5959, 0.25], ["O", "8f", 0.2309, 0.4558, 0.2437], ["O", "8f", 0.2248, 0.3205, 0.7548]], "relaxed_in": "r²SCAN+rVV10", "starting_structure": "a calculated one from the Alexandria database"}, "ground_state": {"method": "r²SCAN+rVV10", "program": "dft", "energy_above_hull_meV_per_atom": 49, "magnetic_order": "none"}, "notes_on_the_results": {"notes": ["The bands have a gap of 2.97 eV, against a gap of 2.97 eV without spin–orbit coupling.", "Within 0.3 eV of their top, the valence bands have maxima at a point near k = (0.58, 0.99, −0.38) (2 valleys), at a point near k = (0.45, 0, −0.26) (2 valleys, 0.14 eV lower), at the zone-boundary point k = (0, 1, 0) (one valley, 0.23 eV lower) and at a point near k = (0.14, 0, 0.32) (2 valleys, 0.26 eV lower). Here k is in the reciprocal axes of the conventional cell. Valleys with a barrier of under 15 meV between them count as one.", "The highest power factor is sought among the dopings of 10¹⁷ to 10²¹ per cm³ that give the coefficient the carriers' own sign, and leave the Fermi level within 0.5 eV of the gap. At 600 and 900 K it is still rising at one of those limits.", "The remaining notes are on the crystal's structure and ground state.", "The crystal lies 49 meV per atom above another structure of this formula, one from the Materials Project in space group P2/c.", "Another structure of this formula, a measured one (COD 1528282) in space group P-1, lies 12 meV per atom below the crystal."]}, "run_times": {"this_property": ["r²SCAN single point, 2 runs (12 atoms): 7 s (75 k-points) and 13 s (252 k-points) on 4 vCPUs (AMD EPYC).", "r²SCAN single point with band energies (12 atoms, 75 k-points, bands at 142 k-points): 6 s on 16 vCPUs (AMD EPYC).", "r²SCAN single point with band energies, 2 runs (12 atoms, 75 k-points): 7 s (bands at 15 k-points) and 8 s (bands at 20 k-points) on 4 vCPUs (AMD EPYC).", "r²SCAN+SOC single point with band energies, 2 runs (12 atoms, 75 k-points): 23 s (bands at 86 k-points) and 42 s (bands at 233 k-points) on 16 vCPUs (Intel Xeon).", "BoltzTraP2, band interpolation and Boltzmann transport (12 atoms, 14 bands, 279 irreducible k-points): 7 s on 4 vCPUs (AMD EPYC).", "BoltzTraP2, band interpolation and search for valleys (12 atoms, 14 bands, 279 irreducible k-points): 3 s on 4 vCPUs (AMD EPYC).", "Together these used 22 vCPU-minutes."]}}